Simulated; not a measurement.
{"formula": "BaInSn4", "space_group": "F-43m", "property": "relaxed structure and formation energy", "method": {"name": "r²SCAN", "program": "dft", "known_error": "On alloys and other crystals with few anions or none in our tests, it missed measured formation enthalpies by 0.05 eV per atom and volumes by 1.5% on average. Its competing phases and elements may have used any of our builds. Put on one zero, their energies agreed within 0.13 meV per atom in nine of ten, but about one magnetic run in fifty ended in another state."}, "notes": ["A learned potential took the relaxation's first steps, and DFT finished it. No distortion of lower symmetry was looked for, except any that an order of spins or orbitals brings, so the crystal may be unstable against one.", "The values with spin–orbit coupling rest on a further run, with no atom moved. All the others leave it out.", "The hull is built from a list of measured and predicted phases of these elements, in the same method. Most of those were relaxed by a learned potential and then loosely by DFT, which in a few left the potential's cell as it was.", "The states at the Fermi level are averaged over about 0.1 eV.", "The formation energy is relative to bcc Ba, tetragonal In and grey Sn.", "r²SCAN puts grey tin, the reference for Sn, about 0.1 eV per atom too far below white tin, the metal (against the real difference in Mehl et al., arXiv:2010.07168). So a metal's formation energy can be about 0.1 eV too high for each Sn atom, as our fit to measured intermetallics also finds, with a wide scatter. That changes its energy above the hull only where elemental Sn is a competing phase."], "structure": {"cell": {"a": 9.011}, "sites": [["Ba", "4a", 0, 0, 0], ["In", "4c", 0.25, 0.25, 0.25], ["Sn", "16e", 0.6261, 0.6261, 0.6261]], "relaxed_in": "r²SCAN", "before_relaxation": {"source": "a calculated one from the Alexandria database", "space_group": "F-43m", "cell": {"a": 9.046}, "sites": [["Ba", "4a", 0, 0, 0], ["In", "4c", 0.25, 0.25, 0.25], ["Sn", "16e", 0.6246, 0.6246, 0.6246]]}}, "values": {"formation_energy_eV_per_atom": -0.225, "energy_above_hull_meV_per_atom": 143, "cohesive_energy_eV_per_atom": 3.14, "band_gap_eV": 0.0, "states_at_fermi_level_per_eV_per_atom": 0.43, "unenhanced_sommerfeld_coefficient_mJ_per_K2_per_mol_of_atoms": 1.02, "density_g_per_cm3": 6.6, "volume_Å3_per_atom": 30.48, "magnetic_order": "none", "formation_energy_with_spin_orbit_eV_per_atom": -0.222, "band_gap_with_spin_orbit_eV": 0.0, "states_at_fermi_level_with_spin_orbit_per_eV_per_atom": 0.46, "dimensions_of_bonding": 3, "is_polar": false, "nearest_neighbours_Å": {"Sn–Sn": 3.16, "Ba–Sn": 3.73, "In–Sn": 3.74}, "neighbours": {"Ba": "12 Sn at 3.73 Å and 4 In at 3.90 Å", "In": "12 Sn at 3.74 Å and 4 Ba at 3.90 Å", "Sn": "6 Sn (3 at 3.16 and 3 at 3.21 Å), 3 Ba at 3.73 Å and 3 In at 3.74 Å"}, "lowest_mixture_of_other_formulas": [{"formula": "Sn", "share_of_atoms": 0.417}, {"formula": "BaSn2", "space_group": "P-3m1", "share_of_atoms": 0.375, "formation_energy_eV_per_atom": -0.696, "structure_is_from": "the Materials Project"}, {"formula": "BaIn4", "space_group": "I4/mmm", "share_of_atoms": 0.208, "formation_energy_eV_per_atom": -0.513, "structure_is_from": "the Materials Project"}], "energy_above_that_mixture_meV_per_atom": 143}, "notes_on_the_results": {"notes": ["Another structure of this formula, one from Alexandria in space group Immm, lies 97 meV per atom below the crystal. That structure has a formation energy of −0.322 eV per atom and 30.9 Å³ per atom, and is listed with 6 atoms in its primitive cell. On its own mesh of k-points, that structure's gap is zero in r²SCAN.", "No moments survive from a start with parallel spins."]}, "run_times": {"relaxation_and_ground_state": ["The learned potential PET-MAD, first guess at the structure, which DFT may not use (6 atoms): 10 s on 4 vCPUs (Intel Xeon).", "r²SCAN single point, 4 runs (6 atoms): from 4 s (6×6×6 k-mesh, light settings) to 8 s (8×8×8 k-mesh) on 4 vCPUs, summing to 22 s.", "r²SCAN relaxation (6 atoms, 6×6×6 k-mesh, 5 steps): 7 s on 4 vCPUs (AMD EPYC).", "r²SCAN single point with band energies (6 atoms, 6×6×6 k-mesh, bands at 68 k-points): 10 s on 4 vCPUs (AMD EPYC).", "r²SCAN single point with density of states (6 atoms, 5×5×5 k-mesh, 10×10×10 k-mesh for the density of states): 7 s on 4 vCPUs (AMD EPYC).", "r²SCAN+SOC single point with density of states (6 atoms, 5×5×5 k-mesh, 10×10×10 k-mesh for the density of states): 8 s on 16 vCPUs (AMD EPYC).", "Together these used 5.9 vCPU-minutes."]}}